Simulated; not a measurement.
{"formula": "C11H11N3O3", "space_group": "P2_1", "property": "refractive index and optical absorption", "method": {"name": "r²SCAN+rVV10 by independent particles, moved to HSE06's gap, without excitons, local fields, phonons or spin–orbit coupling", "program": "dft", "known_error": "In our tests on three crystals of molecules or rare-gas atoms the refractive index was 6 to 9% too high, partly because their relaxed cells are denser than the measured ones."}, "notes": ["Local fields, which are strong in a molecule or a molecular ion, would lower the index most along its bonds, and can halve the birefringence, though they hardly changed a carbonate's.", "The onsets rest on HSE06's gap, which is too narrow in such crystals, and leave out excitons, which lower a real edge and so take back much of that error, or reverse it. In our two tests, that gap lay 0.3 and 0.4 eV above the measured edge of absorption.", "Coordinates of k are in the reciprocal axes of the conventional cell."], "caution": "The crystal's structure or ground state is in some doubt; see the notes after the results.", "structure": {"cell": {"a": 11.209, "b": 3.712, "c": 13.141, "beta": 112.87}, "sites": [["C", "2a", 0.0858, 0, 0.3661], ["C", "2a", 0.1297, 0.8406, 0.4686], ["C", "2a", 0.1544, 0.7286, 0.9915], ["C", "2a", 0.1739, 0.1074, 0.3188], ["C", "2a", 0.1756, 0.9818, 0.8382], ["C", "2a", 0.2624, 0.7929, 0.5277], ["C", "2a", 0.2861, 0.7802, 0.0578], ["C", "2a", 0.3059, 0.0502, 0.8982], ["C", "2a", 0.3077, 0.0562, 0.3801], ["C", "2a", 0.3515, 0.9055, 0.4838], ["C", "2a", 0.3613, 0.9538, 0.0082], ["H", "2a", -0.0169, 0.0435, 0.3215], ["H", "2a", 0.0284, 0.2802, 0.1758], ["H", "2a", 0.0627, 0.7544, 0.5048], ["H", "2a", 0.0902, 0.6023, 0.0251], ["H", "2a", 0.1287, 0.0525, 0.7519], ["H", "2a", 0.2777, 0.5473, 0.1957], ["H", "2a", 0.3612, 0.1815, 0.8572], ["H", "2a", 0.3752, 0.1365, 0.3435], ["H", "2a", 0.4266, 0.7376, 0.2138], ["H", "2a", 0.4538, 0.8695, 0.5314], ["H", "2a", 0.4623, 1.0123, 0.0573], ["O", "2a", 0.1364, 0.2562, 0.2206], ["O", "2a", 0.2268, 0.486, 0.6648], ["O", "2a", 0.4255, 0.5989, 0.6874], ["N", "2a", 0.1027, 0.827, 0.8857], ["N", "2a", 0.307, 0.6175, 0.6324], ["N", "2a", 0.3372, 0.6585, 0.163]], "relaxed_in": "r²SCAN+rVV10", "starting_structure": "a measured one from the Crystallography Open Database"}, "values": {"refractive_index_at_long_wavelengths": 1.91, "electronic_permittivity": 3.65, "refractive_index_at_589_nm": 2.06, "refractive_index_at_589_nm_by_polarisation": {"along b": 1.74, "along a": 1.97, "perpendicular to the ab plane": 2.42}, "birefringence_at_long_wavelengths": 0.486, "birefringence_at_589_nm": 0.678, "abbe_number": null, "onset_of_direct_absorption_at_1_per_μm_eV": 2.56, "onset_above_band_gap_eV": 0.0, "onset_of_direct_absorption_at_10_per_μm_eV": 2.74, "direct_absorption_at_589_nm_per_μm": 0, "efficiency_of_an_ideal_solar_cell_0.5_μm_thick_by_direct_absorption_percent": 7.6}, "ground_state": {"method": "r²SCAN+rVV10", "program": "dft", "energy_above_hull_meV_per_atom": 308, "magnetic_order": "none"}, "notes_on_the_results": {"notes": ["Every transition is moved up by 0.74 eV, which makes the least direct gap 2.56 eV, as in HSE06. That is also its band gap.", "The transition across r²SCAN+rVV10's least direct gap, at a point near k = (0.3, 0, −0.06), is weak: its Kane energy 2|p|²/m is 0.07 eV, as a mean over polarisations. Several states lie at each end, and the Kane energy is summed over those at one end. The first transition at that point whose mean Kane energy is 1 eV or more lies 1.05 eV higher.", "Up to 10 eV, the mean ε₂, smoothed by 0.1 eV, has 7 peaks, of which the lowest in energy and the most prominent are 1.1 at 2.7 eV, 5.8 at 3.4 eV, 2.3 at 4.1 eV and 4.7 at 5.2 eV.", "The mean index rises by 0.4167 from 656 to 486 nm, for an Abbe number of 2.6, which doesn't count, since the crystal absorbs at or near those wavelengths.", "Sunlight (AM1.5G) offers 5.5 mA/cm² above the band gap of 2.56 eV, of which a film 500 nm thick on a mirror, with no reflection at its front, absorbs 3.7. With only the radiative loss of a perfect absorber with that gap, a film's efficiency would be 7.6%.", "The remaining notes are on the crystal's structure and ground state.", "In our tests on crystals of molecules, so narrow a gap in r²SCAN+rVV10 was typically 25 to 40% narrower than HSE06's, which may itself be too narrow."]}, "run_times": {"this_property": ["HSE06 single point with band energies (56 atoms, 18 k-points, bands at 9 k-points): 54 s on 16 vCPUs (AMD EPYC).", "r²SCAN+rVV10 single point with independent-particle optics (56 atoms, 40 k-points, 20-point k-mesh for the optics, 216 bands, k·p interpolation between the k-points): 27 s on 16 vCPUs (AMD EPYC).", "r²SCAN+rVV10 single point with independent-particle optics (56 atoms, 40 k-points, 1 k-point for the optics, 71 empty bands): 34 s on 16 vCPUs (AMD EPYC).", "Together these used 31 vCPU-minutes."]}}